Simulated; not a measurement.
{"formula": "SnGeTe2", "space_group": "Pm", "property": "core-level shift in X-ray photoemission", "of": {"line": "Sn 3d", "reference": "white tin, in space group 141"}, "method": {"name": "r²SCAN without spin–orbit coupling, with a core electron taken out of one atom in a supercell of 32 atoms, and the valence electrons relaxed (ΔSCF). Our own script subtracts the reference crystal's result", "program": "VASP 6.6.1, with our DFT code and pydefect 0.10.1 for a charged supercell's images", "known_error": "In our tests on 31 lines of mostly covalent crystals with a gap and no oxygen or halogen, it missed the measured shifts by 0.3 eV on average, usually too high, and by about 0.9 in diamond, AlN and ZnS, while in ionic oxides most shifts were about 1 eV too high."}, "notes": ["The hole leaves the supercell charged. The screening part includes a correction of +0.06 eV for its periodic images, with the electrons' permittivity of 32.7 to 38.9 that our DFT code gives in r²SCAN.", "Counted from the valence band's top, as the known error's measurements of such crystals are too, a shift tells as much of that top as of the atom's charge. Counted from the Fermi level, as most spectra are, the line would lie higher by up to that top's real distance from the conduction band. The top is r²SCAN's, whose error differs between kinds of state, so a small shift between two crystals with unlike tops may be the functional's.", "If the valence band's top is mainly of the p states of Te, spin–orbit coupling would raise it, and the shift with it, by tenths of an eV.", "A positive shift is a higher binding energy than the reference's. The initial-state part is from the level's depth in the ground state, and the screening part is positive where the hole is screened less well than in the reference. Satellites, vibrations and surfaces are left out.", "The level's depth is from the crystal's own cell, and the screening part from two runs of the supercell with the same settings, with the hole and without. There the hole's atom is a species of its own, and the others may have softer PAW files.", "The reference was calculated at its measured structure.", "The remaining notes are on the crystal's structure and ground state.", "With spin–orbit coupling a gap in r²SCAN+rVV10 is usually too narrow, so it needn't be nearer the real one than the gap without."], "caution": "The crystal's structure or ground state is in some doubt; see the notes after the results.", "values": {"binding_energy_from_the_valence_band_top_eV": 485.76, "binding_energy_shift_eV": 0.86, "initial_state_part_eV": 0.45, "screening_part_eV": 0.41, "counted_from": "the valence band's top", "reference_counted_from": "the Fermi level"}, "structure": {"cell": {"a": 4.478, "b": 4.32, "c": 6.234, "beta": 92.43}, "sites": [["Sn", "1a", 0, 0, 0], ["Ge", "1b", 0.4589, 0.5, 0.5198], ["Te", "1a", 0.0429, 0, 0.4858], ["Te", "1b", 0.5253, 0.5, 0.9706]], "relaxed_in": "r²SCAN+rVV10", "starting_structure": "an ordered model of a disordered alloy, made by putting other elements into a structure from the Materials Project or the Crystallography Open Database and relaxing it with the learned potential PET-OMat"}, "ground_state": {"method": "r²SCAN+rVV10", "program": "our DFT code", "energy_above_hull_meV_per_atom": 34, "magnetic_order": "none"}, "notes_on_the_results": {"notes": ["The remaining notes are on the crystal's structure and ground state.", "In r²SCAN+rVV10, a gap as narrow as this crystal's is often half the real one, or less."]}, "run_times": {"this_property": ["Our DFT code, r²SCAN DFPT permittivity and Born charges with their ground state (4 atoms, 280 k-points, 1,404-point k-mesh for the density and further k-points of its own for the field's response): 3.2 min on 16 vCPUs (AMD EPYC).", "pydefect, image-charge correction: 2 s on 4 vCPUs (Intel Xeon).", "Its runs, timed or not, include those on its reference."]}}